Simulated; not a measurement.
{"formula": "CuAuTe2", "space_group": "C2/m", "property": "band gap", "method": {"name": "HSE06, without phonons or spin–orbit coupling, but for the values that name the coupling", "program": "dft", "known_error": "In our tests HSE06 closed several narrow gaps, of up to 0.3 eV, and an optical one of 0.75 eV. A zero can also be false where the real crystal has a lower symmetry."}, "notes": ["The calculation keeps the crystal's symmetry, so it could miss a gap that needs orbitals or charges to order, or atoms to pair."], "structure": {"cell": {"a": 7.818, "b": 3.899, "c": 6.645, "beta": 109.59}, "sites": [["Cu", "2a", 0, 0, 0], ["Au", "2d", 0, 0.5, 0.5], ["Te", "4i", 0.322, 0, 0.7734]], "relaxed_in": "r²SCAN+rVV10", "starting_structure": "a calculated one from the Alexandria database"}, "values": {"band_gap_eV": 0.0, "band_gap_with_spin_orbit_eV": 0.0}, "ground_state": {"method": "r²SCAN+rVV10", "program": "dft", "energy_above_hull_meV_per_atom": 51, "band_gap_eV": 0.0, "band_gap_with_spin_orbit_eV": 0.0, "magnetic_order": "none"}, "notes_on_the_results": {"notes": ["When HSE06 is made self-consistent with spin–orbit coupling, there is still no gap."]}, "run_times": {"this_property": ["HSE06 single point with band energies (4 atoms, 196 k-points, bands at 8 k-points): 26 s on 16 vCPUs (Intel Xeon).", "HSE06 single point (4 atoms, 196 k-points): 22 s on 16 vCPUs (Intel Xeon).", "r²SCAN+SOC single point with band energies (4 atoms, 324 k-points, with a search for the band edges over many further k-points): 15 s on 16 vCPUs (Intel Xeon).", "HSE06+SOC single point with band energies (4 atoms, 196 k-points, bands at 5 k-points): 70 s on 16 vCPUs (AMD EPYC).", "r²SCAN single point (4 atoms, 98 k-points): 7 s on 4 vCPUs (Intel Xeon).", "r²SCAN single point (4 atoms, 2,430 k-points): 20 s on 16 vCPUs (Intel Xeon).", "r²SCAN single point with band energies (4 atoms, 500 k-points, bands at 636 k-points): 5 s on 16 vCPUs (AMD EPYC).", "Together these used 43 vCPU-minutes."]}}